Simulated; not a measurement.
{"formula": "NbNiSn", "space_group": "F-43m", "property": "Mössbauer parameters", "of": {"nucleus": "119Sn"}, "method": {"name": "r²SCAN", "program": "dft", "known_error": "In our tests its isomer shifts missed 27 measured ones by 0.12 mm/s on average, and its splittings were typically a quarter off, and too large for tin(II)."}, "notes": ["The parameters are for atoms at rest. Velocities are for the γ ray of 23.87 keV.", "The isomer shift is against CaSnO₃ or SnO₂, from the density at the nucleus by a straight line that is fitted to the measured shifts of 27 sites. How well it ranks similar crystals hasn't been tested.", "The values leave out spin–orbit coupling."], "caution": "The crystal's structure or ground state is in some doubt; see the notes after the results.", "structure": {"cell": {"a": 5.974}, "sites": [["Nb", "4a", 0, 0, 0], ["Ni", "4c", 0.25, 0.25, 0.25], ["Sn", "4b", 0.5, 0.5, 0.5]], "relaxed_in": "r²SCAN", "starting_structure": "a calculated one from the Open Quantum Materials Database"}, "values": {"sites": {"Sn": {"isomer_shift_mm_per_s": 1.42, "quadrupole_splitting_mm_per_s": 0}}}, "ground_state": {"method": "r²SCAN", "program": "dft", "energy_above_hull_meV_per_atom": 97, "magnetic_order": "none"}, "notes_on_the_results": {"notes": ["By Löwdin's projections, Sn's valence shell holds 1.31 s and 3.14 p electrons. These counts move charge from anions to cations, so they compare only between sites with like neighbours, and to about 0.03 electron. In a few test crystals an s electron was worth about +3.6 mm/s of shift, and a p electron −0.4.", "The remaining notes are on the crystal's structure and ground state.", "Learned potentials relaxed some other structures of this formula and put them higher, and DFT didn't calculate them, so one may still be lower."]}, "run_times": {"this_property": ["r²SCAN single point with electric field gradients, 2 runs (3 atoms): 16 s (19×19×19 k-mesh) and 39 s (27×27×27 k-mesh) on 4 vCPUs (AMD EPYC).", "r²SCAN single point (3 atoms, 16×16×16 k-mesh): 13 s on 4 vCPUs (AMD EPYC).", "Together these used 4.5 vCPU-minutes."]}}